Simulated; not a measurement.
{"formula": "Mg3PtIn3", "space_group": "P6_3/mmc", "property": "plasma frequency and Fermi velocity", "method": {"name": "r²SCAN", "program": "The DFT code and BoltzTraP2 26.3.1", "known_error": "In our tests on 28 metals, its plasma frequencies missed the measured ones by 13% in the median and were mostly too high, most of all in the magnets Fe and FeSn, at 1.7 and 2.6 times the measured."}, "notes": ["BoltzTraP2 interpolated the bands from 405 irreducible k-points. The sums over the Fermi surface are at 300 K, without spin–orbit coupling. The plasma frequency is Drude's, unscreened. All electrons are taken to have one mean free path λ, which isn't calculated. Correlations that make electrons heavier are left out."], "values": {"plasma_frequency_eV": 5.69, "rms_fermi_velocity_1e5_m_per_s": 9.18, "resistivity_times_mean_free_path_1e-16_ohm_m2": 14.4, "lowest_plasma_frequency_eV": 5.26, "highest_plasma_frequency_eV": 6.45, "resistivity_times_mean_free_path_along_best_axis_1e-16_ohm_m2": 11.7, "resistivity_times_mean_free_path_along_worst_axis_1e-16_ohm_m2": 16.2}, "structure": {"cell": {"a": 8.758, "c": 4.456}, "sites": [["Mg", "6h", 0.557, 0.114, 0.25], ["Pt", "2c", "1/3", "2/3", 0.25], ["In", "6h", 0.1471, 0.2942, 0.25]], "relaxed_in": "r²SCAN", "starting_structure": "a calculated one from the Alexandria database"}, "ground_state": {"method": "r²SCAN", "program": "dft", "energy_above_hull_meV_per_atom": 76, "magnetic_order": "none"}, "notes_on_the_results": {"notes": ["The plasma frequency is 5.26 eV in the ab plane and 6.45 along c, with a root mean square of 5.69. On their own k-mesh, these sums have 0.31 states per eV and atom at the Fermi level.", "The resistivity times λ is 16.2 × 10⁻¹⁶ Ω m² in the ab plane and 11.7 along c, with a harmonic mean of 14.4."]}, "run_times": {"this_property": ["r²SCAN single point with band energies, 7 runs (14 atoms, 225 k-points): from 10 s (bands at 36 k-points) to 22 s (bands at 320 k-points) on 16 vCPUs, summing to 1.9 min.", "BoltzTraP2, band interpolation and Boltzmann transport, 4 runs (14 atoms, 8 bands): from 11 s (80 irreducible k-points) to 14 s (176 irreducible k-points) on 4 vCPUs (AMD EPYC), summing to 52 s.", "Together these used 34 vCPU-minutes."]}}